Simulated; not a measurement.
{"formula": "C10H26O6P2Sn", "space_group": "P-1", "property": "dielectric response", "method": {"name": "r²SCAN perturbation theory for the field, and r²SCAN+rVV10 finite displacements for the vibrations, at 0 K", "program": "dft"}, "notes": ["Harmonic stretches of bonds to H lie several per cent above the real ones.", "Any group that turns in the real crystal, and would add to the static permittivity, is held here in one orientation.", "The indices and the reflectance, at normal incidence, hold well below the gap and above the vibrations, and the polarisability is by Clausius and Mossotti's relation. A single permittivity is a mean over directions, and the single index and the reflectance follow from the mean electronic permittivity. The principal indices are listed lowest first, and the birefringence is their spread.", "Tensors have x along a and y in the plane of a and b, and a Born tensor is that of the atom at its site's listed position, with a row for each direction of the field. An element's sites are numbered in the structure's order.", "The listed frequencies are harmonic, at Γ and transverse, with each degenerate set given once. Stability away from Γ wasn't calculated.", "The values leave out spin–orbit coupling.", "The remaining notes are on the crystal's structure and ground state.", "The gap in r²SCAN+rVV10 is typically 20 to 30% too narrow, by our tests."], "caution": "Some of these results are doubtful; see the notes after them.", "values": {"static_permittivity": 3.63, "electronic_permittivity": 2.49, "ionic_permittivity": 1.14, "refractive_index": 1.58, "principal_refractive_indices": [1.549, 1.589, 1.596], "birefringence": 0.047, "reflectance_below_the_gap": 0.05, "electronic_polarisability_Å3_per_formula_unit": 32.1, "static_permittivity_tensor": [[4.24, -0.09, 0.1], [-0.09, 3.58, 0.22], [0.1, 0.22, 3.08]], "electronic_permittivity_tensor": [[2.48, 0.06, 0.01], [0.06, 2.46, -0.03], [0.01, -0.03, 2.53]], "born_charges_e": [{"site": "Sn", "mean": 3.5, "tensor": [[4.27, -0.32, 0.63], [-0.02, 3.85, 0.68], [0.02, 0.55, 2.38]]}, {"site": "H1", "mean": -0.07, "tensor": [[0.08, -0.03, -0.03], [-0.06, -0.25, 0.09], [-0.01, -0.07, -0.03]]}, {"site": "H2", "mean": -0.05, "tensor": [[0.06, -0.02, -0.02], [0.01, -0.18, -0.12], [0, -0.09, -0.03]]}, {"site": "H3", "mean": -0.03, "tensor": [[-0.24, 0.06, 0.02], [0.04, 0.09, -0.01], [-0.06, 0, 0.05]]}, {"site": "H4", "mean": -0.04, "tensor": [[-0.22, 0.06, -0.02], [0.03, 0.09, 0.02], [-0.04, 0.02, 0.01]]}, {"site": "H5", "mean": -0.03, "tensor": [[0.07, -0.02, 0.01], [0.03, -0.17, -0.08], [0.03, -0.09, 0]]}, {"site": "H6", "mean": -0.01, "tensor": [[0.03, -0.07, 0], [-0.1, -0.01, 0.11], [0.01, 0.13, -0.06]]}, {"site": "H7", "mean": -0.02, "tensor": [[0.08, 0.03, -0.02], [0.07, -0.15, -0.05], [0.01, -0.14, 0]]}, {"site": "H8", "mean": -0.25, "tensor": [[-0.28, 0.06, -0.02], [0.07, -0.3, -0.05], [-0.03, 0.01, -0.18]]}, {"site": "H9", "mean": 0.02, "tensor": [[-0.08, 0.05, 0.02], [-0.05, 0.04, 0], [-0.05, -0.02, 0.1]]}, {"site": "H10", "mean": -0.02, "tensor": [[-0.12, -0.06, 0.14], [0, 0.09, -0.01], [0, 0.03, -0.04]]}, {"site": "H11", "mean": -0.07, "tensor": [[-0.27, 0.06, -0.01], [0.01, 0.05, 0.02], [0, 0.03, 0.01]]}, {"site": "H12", "mean": 0.01, "tensor": [[0.07, -0.05, -0.04], [-0.03, 0.07, -0.1], [0.01, -0.08, -0.13]]}, {"site": "H13", "mean": 0.02, "tensor": [[0.04, -0.06, 0], [0, -0.04, 0.09], [-0.07, 0, 0.06]]}, {"site": "C1", "mean": 0.09, "tensor": [[0.18, -0.02, -0.05], [-0.07, 0.04, -0.02], [0.19, 0.22, 0.05]]}, {"site": "C2", "mean": 0.05, "tensor": [[0.13, -0.04, 0.01], [-0.02, 0.04, 0.02], [0.03, 0.1, -0.04]]}, {"site": "C3", "mean": -0.24, "tensor": [[-0.35, 0.07, -0.12], [0.01, -0.22, -0.09], [-0.04, -0.06, -0.16]]}, {"site": "C4", "mean": 0.15, "tensor": [[0.2, -0.02, 0.01], [-0.01, 0.19, 0.08], [-0.12, -0.06, 0.05]]}, {"site": "C5", "mean": 0.58, "tensor": [[0.78, 0.39, 0.1], [0.43, 0.63, 0.1], [0.26, 0.22, 0.33]]}, {"site": "P", "mean": 2.86, "tensor": [[3.41, 0.57, -0.11], [0.28, 2.64, 0.72], [0.1, 0.44, 2.53]]}, {"site": "O1", "mean": -1.68, "tensor": [[-2.23, -1.0, -0.17], [-0.89, -1.76, -0.16], [-0.28, -0.28, -1.05]]}, {"site": "O2", "mean": -1.67, "tensor": [[-2.14, 0.7, 0.53], [0.74, -1.71, -0.31], [0.49, -0.21, -1.16]]}, {"site": "O3", "mean": -1.33, "tensor": [[-1.36, -0.48, -0.56], [-0.5, -1.13, -0.57], [-0.43, -0.37, -1.49]]}], "infrared_active_frequencies_cm-1": [46, 55, 66, 101, 124, 135, 144, 150, 168, 172, 176, 191, 207, 243, 265, 271, 286, 393, 426, 460, 529, 645, 700, 756, 799, 877, 888, 985, 1021, 1028, 1035, 1059, 1063, 1073, 1095, 1166, 1178, 1182, 1204, 1222, 1298, 1306, 1325, 1364, 1390, 1442, 1453, 1466, 1473, 1481, 1484, 1493, 1497, 2471, 2981, 3002, 3006, 3014, 3017, 3019, 3046, 3077, 3080, 3107, 3112, 3129], "permittivity_that_each_adds": [0.0, 0.03, 0.02, 0.02, 0.08, 0.03, 0.03, 0.17, 0.12, 0.02, 0.04, 0.05, 0.12, 0.01, 0.06, 0.01, 0.02, 0.02, 0.03, 0.01, 0.06, 0.0, 0.01, 0.0, 0.02, 0.0, 0.0, 0.01, 0.02, 0.0, 0.0, 0.04, 0.0, 0.03, 0.0, 0.04, 0.0, 0.0, 0.0, 0.0, 0.0, 0.0, 0.0, 0.0, 0.0, 0.0, 0.0, 0.0, 0.0, 0.0, 0.0, 0.0, 0.0, 0.0, 0.0, 0.0, 0.0, 0.0, 0.0, 0.0, 0.0, 0.0, 0.0, 0.0, 0.0, 0.0], "other_optical_frequencies_cm-1": [50, 70, 74, 88, 107, 121, 126, 134, 149, 151, 176, 183, 214, 234, 245, 266, 274, 387, 432, 466, 536, 607, 692, 755, 806, 877, 888, 994, 1020, 1024, 1031, 1059, 1064, 1086, 1092, 1164, 1182, 1183, 1204, 1220, 1298, 1304, 1325, 1364, 1393, 1441, 1459, 1467, 1477, 1481, 1484, 1495, 1501, 2479, 2980, 3002, 3005, 3014, 3017, 3019, 3045, 3077, 3080, 3107, 3115, 3128], "highest_polar_longitudinal_frequency_cm-1": 3129}, "structure": {"cell": {"a": 5.099, "b": 7.532, "c": 11.158, "alpha": 85.82, "beta": 81.85, "gamma": 72.85}, "sites": [["Sn", "1a", 0, 0, 0], ["H", "2i", 0.0643, 0.287, 0.8661], ["H", "2i", 0.0689, 0.3851, 0.6545], ["H", "2i", 0.1474, 0.7504, 0.4943], ["H", "2i", 0.1542, 0.8665, 0.2731], ["H", "2i", 0.1652, 0.9663, 0.6951], ["H", "2i", 0.1333, 0.3265, 0.4344], ["H", "2i", 0.1768, 0.088, 0.4644], ["H", "2i", 0.1887, 0.4576, 0.0462], ["H", "2i", 0.2399, 0.619, 0.7741], ["H", "2i", 0.3722, 0.1031, 0.8416], ["H", "2i", 0.3841, 0.2146, 0.6171], ["H", "2i", 0.5101, 0.5071, 0.6608], ["H", "2i", 0.4891, 0.5809, 0.1865], ["C", "2i", 0.0696, 0.1106, 0.7215], ["C", "2i", 0.0764, 0.226, 0.5005], ["C", "2i", 0.1475, 0.1402, 0.8435], ["C", "2i", 0.1588, 0.242, 0.6242], ["C", "2i", 0.4594, 0.5446, 0.7555], ["P", "2i", 0.3473, 0.2892, 0.094], ["O", "2i", 0.1869, 0.1488, 0.1113], ["O", "2i", 0.3778, 0.7588, 0.9855], ["O", "2i", 0.377, 0.3349, 0.2269]], "relaxed_in": "r²SCAN+rVV10", "starting_structure": "a measured one from the Crystallography Open Database"}, "ground_state": {"method": "r²SCAN+rVV10", "program": "dft", "energy_above_hull_meV_per_atom": 101, "magnetic_order": "none"}, "notes_on_the_results": {"notes": ["Of the 1.14 that the ions add to the mean permittivity, 0.17 comes from the vibration at 151 cm⁻¹ (kinetic energy 29% O, 25% Sn, 25% H and 19% C), 0.12 from that at 168 cm⁻¹ (35% O, 28% Sn, 15% C and 15% P) and 0.12 from that at 207 cm⁻¹ (31% H, 31% C and 26% Sn). The polar vibrations' mean frequency, weighted by what each adds and taken over inverse squares, is 189 cm⁻¹. That leaves out those under 101 cm⁻¹, which together add only 0.05.", "The lowest optical vibration's kinetic energy is 61% C and 18% H, and the highest one's 90% H.", "The lowest vibration at Γ, at 46 cm⁻¹, is too near zero to tell whether the crystal would distort.", "The structure's symmetry forbids piezoelectricity."], "on_the_method": {"known_error": "In our tests against measurements, in r²SCAN, electronic permittivities of main-group and closed-shell compounds were typically 4% too high (65 crystals), and static ones under 20 were 4% off (85, mostly measured at room temperature), but no tested crystal was molecular or hydrogen-bonded."}}, "run_times": {"this_property": ["r²SCAN+rVV10 finite-difference Γ-point phonons with their ground state (45 atoms, 24 k-points): 12 min on 16 vCPUs (Intel Xeon).", "r²SCAN DFPT permittivity and Born charges with their ground state (45 atoms, 24 k-points, further k-points of its own for the field's response): 17 s on 16 vCPUs (Intel Xeon).", "Together these used 3.3 vCPU-hours."]}}